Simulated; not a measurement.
{"formula": "Hf2AlC", "space_group": "P6_3/mmc", "property": "pair of antisites", "of": {"defect": "Al and Hf on each other's sites", "charge": 0}, "method": {"name": "r²SCAN supercell, relaxed in a fixed cell", "program": "dft", "known_error": "It wasn't checked against measurement; in our tests larger cells changed it by up to 0.52 eV, and may change it by more where the two atoms aren't neighbours or leave their sites."}, "notes": ["Two nearby atoms of unlike elements, from among Al and Hf, were exchanged in a supercell of 72 atoms that repeats every 9.8 Å, and all atoms were relaxed in the fixed cell.", "The values leave out spin–orbit coupling."], "values": {"energy_to_exchange_two_nearby_atoms_eV": 3.54}, "structure": {"cell": {"a": 3.264, "c": 14.344}, "sites": [["Hf", "4f", "1/3", "2/3", 0.587], ["Al", "2c", "1/3", "2/3", 0.25], ["C", "2a", 0, 0, 0]], "relaxed_in": "r²SCAN", "starting_structure": "a calculated one from the Open Quantum Materials Database"}, "ground_state": {"method": "r²SCAN", "program": "dft", "energy_above_hull_meV_per_atom": 24, "magnetic_order": "none"}, "notes_on_the_results": {"notes": ["The pair is Al–Hf (3.00 Å), whose exchange takes 3.54 eV.", "The mean distance to the atoms that were nearest to each site goes from 3.13 to 3.11 Å with Hf on Al's site (5 Hf and 7 Al, which end at 2.99 to 3.28 Å) and from 2.26 to 2.16 Å with Al on Hf's site (3 C).", "A learned potential (PET-OMat) gave DFT its first guess, and found no other low minimum by pushing the atoms around this pair, leaving aside any in which it goes back."]}, "run_times": {"this_property": ["The learned potential PET-OMat, relaxations of a supercell with an antisite pair (72 atoms, 1 defect position): 38 s on 16 vCPUs (AMD EPYC).", "r²SCAN relaxation in a fixed cell, 2 runs (72 atoms, 18 k-points): 2.4 min (4 steps) and 2.5 min (5 steps) on 16 vCPUs (Intel Xeon).", "r²SCAN single point, 2 runs (8 atoms): 12 s (162 k-points) and 34 s (1,296 k-points) on 4 vCPUs (Intel Xeon).", "r²SCAN single point (72 atoms, 144 k-points): 7.0 min on 16 vCPUs (Intel Xeon).", "Together these used 3.4 vCPU-hours.", "Its runs, timed or not, include those on the perfect crystal."]}}